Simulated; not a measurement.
{"formula": "NdOF", "space_group": "R-3m", "property": "orbital make-up of the electronic states", "method": {"name": "r²SCAN, with Löwdin's projections of the states", "program": "our DFT code", "known_error": "In our tests on 61 crystals, our DFT code and VASP agreed within 0.05 eV on a centre and 1 point on a share nine times in ten, but another choice of orbitals often changes a share by 10 to 60% of itself, and typically moves a centre by 0.1 eV, or by 0.3 for an early metal's d and 0.7 for a metal's p."}, "notes": ["Our DFT code projects the states on free atoms' orbitals, made orthogonal by Löwdin's method, and our own script averages over energy, so counts and shares are approximate.", "A shell's centre is the mean energy of the middle 80% of its filled states, over all its element's atoms, and its marks are the means around their 10% and 90% points. Its count includes its share of the bonds, so a formally empty shell has one too.", "What a shell has below the lowest energy that is counted, as in the 2s bands of N, O and F, is left out, so its count can be short.", "Energies are from the valence-band top, and states are counted down to −12 eV. A shell may have gaps between its marks, so its centre is a mean and needn't be a level. Weight in a distant band can pull a mark far out, and the centre too.", "The shares of the highest filled and the lowest empty state are means over any states that are degenerate with them. Those within 0.3 eV can differ, since a flatter band nearby can outweigh that state.", "The rest of the states lies in shells that aren't named, such as most elements' outer s, or in no orbital, as between the atoms. Most metals' empty p shells aren't projected on, so their neighbours' counts and shares take in part of that weight.", "The d shell of Nd is wide enough to take in part of the neighbours' states, so its weight in the filled states can be too high.", "The remaining notes are on the crystal's structure and ground state.", "Nd is calculated as trivalent, with its 4f electrons held in the core, so their moment and levels are left out. Its PAW file is pslibrary's, regenerated with an added f projector that was set by agreement with VASP.", "The gap in r²SCAN is usually too narrow, but the 4f levels that are left out, above all Pr's and Tb's, can really lie inside a wide gap, and make the real one narrower still."], "structure": {"cell": {"a": 3.967, "c": 19.748}, "sites": [["Nd", "6c", 0, 0, 0.242], ["O", "6c", 0, 0, 0.1216], ["F", "6c", 0, 0, 0.3698]], "relaxed_in": "r²SCAN", "starting_structure": "a measured one from the Crystallography Open Database"}, "values": {"filled_shells": {"Nd 5d": {"electrons_per_atom": 1.1, "centre_eV": -2.33, "lower_mark_eV": -4.4, "upper_mark_eV": -0.7}, "O 2p": {"electrons_per_atom": 4.9, "centre_eV": -1.06, "lower_mark_eV": -2.0, "upper_mark_eV": -0.3}, "F 2p": {"electrons_per_atom": 5.6, "centre_eV": -3.84, "lower_mark_eV": -4.5, "upper_mark_eV": -2.6}}, "shares_within_0.3_eV_of_the_valence_band_top_percent": {"O 2p": 91, "Nd 5d": 4, "F 2p": 1, "the rest": 4}, "shares_within_0.3_eV_of_the_conduction_band_bottom_percent": {"Nd 5d": 82, "O 2p": 13, "F 2p": 2, "the rest": 3}, "shares_of_the_highest_filled_state_percent": {"O 2p": 93, "Nd 5d": 3, "the rest": 4}, "shares_of_the_lowest_empty_state_percent": {"Nd 5d": 84, "O 2p": 11, "F 2p": 2, "the rest": 3}}, "ground_state": {"method": "r²SCAN", "program": "our DFT code", "energy_above_hull_meV_per_atom": 0, "magnetic_order_without_4f_moments": "none"}, "run_times": {"this_property": ["Our DFT code, r²SCAN single point with density of states (6 atoms, 8×8×8 k-mesh, 16×16×16 k-mesh for the density of states): 8 s on 16 vCPUs (AMD EPYC)."]}}